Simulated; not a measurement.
{"series": "A surface atom hands back one end group and leaves with two (the surface: Si(111), with one H on each top Si atom; the site: 1; the atom's bonds to the solid: 1; the added atom: Ge; the group that moves: H)", "what_changes": "the atom's end groups", "about": "These values are gathered from the members' own records, and the series may have further members that aren't given here. A pair of members is compared in the methods that have both. The methods disagree on it if two put it in opposite orders, each by more than any stated margin, and it's otherwise too close to tell if one is within that margin. Signs are counted likewise. A percentage is null where the mean size is within the margin. Agreement between methods doesn't show that they're right.", "quantities": [{"quantity": "the barrier from the lowest earlier minimum on the surface to the saddle, in eV", "methods_and_checks": ["Plane-wave PAW DFT on slabs in the DFT code, with no zero-point terms. A learned potential proposed the structures, r²SCAN+rVV10 converged them, and any other method is a single point on those. Against seven measured activation energies of eliminations from silanes, halodisilanes and germanes in the gas, r²SCAN+rVV10 with zero-point terms was off by 0.18 eV on average (8%), and missed our mark on the changes between like reactions (0.28 eV off, or about 100% of their mean size). On those molecules ωB97M-V (7%) and CCSD(T) (5%) met our marks. Taking SiF₂, SiCl₂, GeCl₂ or GeBr₂ out of a whole dimer on a perfect (100) terrace needed about twice the energy that their measured desorption temperatures imply (2.1 eV or 93% more, for an assumed prefactor of 10¹⁴ per second), which missed our mark, so a real face probably loses them by another route. RPBE has no dispersion term, so can put a state that dispersion binds, as it does a large adsorbed molecule, far too high. The methods' agreement is therefore also counted without it. A value “on a cluster” is a hybrid's on the slab, corrected to the named method on a cluster that is cut from it, and so isn't independent of that hybrid's."]}, {"quantity": "the largest rise on the whole way from the reactants to the products, any desorption included, in eV", "methods_and_checks": ["Plane-wave PAW DFT on slabs in the DFT code, with no zero-point terms. A learned potential proposed the structures, r²SCAN+rVV10 converged them, and any other method is a single point on those. Against seven measured activation energies of eliminations from silanes, halodisilanes and germanes in the gas, r²SCAN+rVV10 with zero-point terms was off by 0.18 eV on average (8%), and missed our mark on the changes between like reactions (0.28 eV off, or about 100% of their mean size). On those molecules ωB97M-V (7%) and CCSD(T) (5%) met our marks. Taking SiF₂, SiCl₂, GeCl₂ or GeBr₂ out of a whole dimer on a perfect (100) terrace needed about twice the energy that their measured desorption temperatures imply (2.1 eV or 93% more, for an assumed prefactor of 10¹⁴ per second), which missed our mark, so a real face probably loses them by another route. RPBE has no dispersion term, so can put a state that dispersion binds, as it does a large adsorbed molecule, far too high. The methods' agreement is therefore also counted without it. A value “on a cluster” is a hybrid's on the slab, corrected to the named method on a cluster that is cut from it, and so isn't independent of that hybrid's."]}, {"quantity": "the reaction energy, in eV", "methods_and_checks": ["Plane-wave PAW DFT on slabs in the DFT code, with no zero-point terms. A learned potential proposed the structures, r²SCAN+rVV10 converged them, and any other method is a single point on those. Against seven measured activation energies of eliminations from silanes, halodisilanes and germanes in the gas, r²SCAN+rVV10 with zero-point terms was off by 0.18 eV on average (8%), and missed our mark on the changes between like reactions (0.28 eV off, or about 100% of their mean size). On those molecules ωB97M-V (7%) and CCSD(T) (5%) met our marks. Taking SiF₂, SiCl₂, GeCl₂ or GeBr₂ out of a whole dimer on a perfect (100) terrace needed about twice the energy that their measured desorption temperatures imply (2.1 eV or 93% more, for an assumed prefactor of 10¹⁴ per second), which missed our mark, so a real face probably loses them by another route. RPBE has no dispersion term, so can put a state that dispersion binds, as it does a large adsorbed molecule, far too high. The methods' agreement is therefore also counted without it. A value “on a cluster” is a hybrid's on the slab, corrected to the named method on a cluster that is cut from it, and so isn't independent of that hybrid's."], "members": [{"member": "H(OH)₂", "r²SCAN+rVV10": 0.75, "CCSD(T) on a cluster": 0.68, "HSE06-D3(BJ)": 0.89, "rev-vdW-DF2": 0.46, "RPBE": -0.01, "ωB97M-V": 0.58}, {"member": "HF₂", "r²SCAN+rVV10": 0.8, "CCSD(T) on a cluster": 0.66, "HSE06-D3(BJ)": 0.87, "rev-vdW-DF2": 0.46, "RPBE": 0.07, "ωB97M-V": 0.56}, {"member": "H₂F", "note": "Its own record lists a doubt.", "r²SCAN+rVV10": 1.65, "CCSD(T) on a cluster": 1.5, "HSE06-D3(BJ)": 1.71, "rev-vdW-DF2": 1.33, "RPBE": 0.94, "ωB97M-V": 1.41}, {"member": "H₃", "note": "Its own record lists a doubt.", "r²SCAN+rVV10": 2.29, "CCSD(T) on a cluster": 2.13, "HSE06-D3(BJ)": 2.34, "rev-vdW-DF2": 2.01, "RPBE": 1.63, "ωB97M-V": 2.04}], "agreement": {"margin": 0.03, "all methods but CCSD(T) on a cluster and RPBE": {"on_each_member's_sign": {"agree": 4, "disagree": 0}, "on_each_pair's_order": {"agree": 5, "disagree": 0, "too_close_to_tell": 1}}, "all methods": {"on_each_member's_sign": {"agree": 3, "disagree": 0, "too_close_to_tell": 1}, "on_each_pair's_order": {"agree": 5, "disagree": 0, "too_close_to_tell": 1}}, "HSE06-D3(BJ) against r²SCAN+rVV10": {"on_each_member's_sign": {"agree": 4, "disagree": 0}, "on_each_pair's_order": {"agree": 5, "disagree": 0, "too_close_to_tell": 1}, "mean_difference": 0.08, "mean_absolute_difference_as_percent_of_the_mean_size": 5.8, "mean_absolute_difference_in_changes_between_members_as_percent_of_their_mean_size": 5.1}, "rev-vdW-DF2 against r²SCAN+rVV10": {"on_each_member's_sign": {"agree": 4, "disagree": 0}, "on_each_pair's_order": {"agree": 5, "disagree": 0, "too_close_to_tell": 1}, "mean_difference": -0.307, "mean_absolute_difference_as_percent_of_the_mean_size": 22.4, "mean_absolute_difference_in_changes_between_members_as_percent_of_their_mean_size": 3.8}, "ωB97M-V against r²SCAN+rVV10": {"on_each_member's_sign": {"agree": 4, "disagree": 0}, "on_each_pair's_order": {"agree": 5, "disagree": 0, "too_close_to_tell": 1}, "mean_difference": -0.225, "mean_absolute_difference_as_percent_of_the_mean_size": 16.4, "mean_absolute_difference_in_changes_between_members_as_percent_of_their_mean_size": 4.4}, "CCSD(T) on a cluster against r²SCAN+rVV10": {"on_each_member's_sign": {"agree": 4, "disagree": 0}, "on_each_pair's_order": {"agree": 5, "disagree": 0, "too_close_to_tell": 1}, "mean_difference": -0.13, "mean_absolute_difference_as_percent_of_the_mean_size": 9.5, "mean_absolute_difference_in_changes_between_members_as_percent_of_their_mean_size": 5.1}, "RPBE against r²SCAN+rVV10": {"on_each_member's_sign": {"agree": 3, "disagree": 0, "too_close_to_tell": 1}, "on_each_pair's_order": {"agree": 6, "disagree": 0}, "mean_difference": -0.715, "mean_absolute_difference_as_percent_of_the_mean_size": 52.1, "mean_absolute_difference_in_changes_between_members_as_percent_of_their_mean_size": 5.9}}}]}